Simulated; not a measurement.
{"formula": "Ba2BiGa11O20", "space_group": "Cm", "property": "refractive index and optical absorption", "method": {"name": "r²SCAN with spin–orbit coupling, by independent particles, with the shift that would give HSE06's gap without the coupling, and without excitons, local fields or phonons", "program": "dft", "known_error": "In our tests it missed 15 measured gaps of compounds of Tl, Pb or Bi by 0.4 eV on average, mostly too low, and eight refractive indices were 4% too high."}, "notes": ["Each transition is smeared by 0.1 eV, which limits how well an onset is placed.", "The remaining notes are on the crystal's structure and ground state.", "With spin–orbit coupling a gap in r²SCAN is usually too narrow, so it needn't be nearer the real one than the gap without."], "caution": "The crystal's structure or ground state is in some doubt; see the notes after the results.", "values": {"refractive_index_at_long_wavelengths": 1.85, "electronic_permittivity": 3.43, "refractive_index_at_589_nm": 1.89, "refractive_index_at_589_nm_by_polarisation": {"along b": 1.88, "at 34° from a": 1.88, "at 52° from c": 1.9}, "birefringence_at_long_wavelengths": 0.015, "birefringence_at_589_nm": 0.016, "abbe_number": 36, "onset_of_direct_absorption_at_1_per_μm_eV": 4.71, "onset_above_band_gap_eV": 0.02, "onset_of_direct_absorption_at_10_per_μm_eV": 5.0, "direct_absorption_at_589_nm_per_μm": 0, "efficiency_of_an_ideal_solar_cell_0.5_μm_thick_by_direct_absorption_percent": 0.0}, "structure": {"cell": {"a": 15.676, "b": 11.733, "c": 5.117, "beta": 107.85}, "sites": [["Ba", "2a", -0.0015, 0, 0.0011], ["Ba", "2a", 0.2834, 0, 0.2497], ["Bi", "2a", 0.5721, 0, 0.6079], ["Ga", "2a", 0.7787, 0, 0.2637], ["Ga", "4b", 0.1376, 0.1376, 0.5957], ["Ga", "4b", 0.1493, 0.287, 0.0948], ["Ga", "4b", 0.2831, 0.3648, 0.7538], ["Ga", "4b", 0.4202, 0.2889, 0.4097], ["Ga", "4b", 0.4309, 0.1378, 0.9078], ["O", "2a", 0.1896, 0, 0.7205], ["O", "2a", 0.3872, 0, 0.7642], ["O", "2a", 0.7068, 0, 0.8669], ["O", "2a", 0.8423, 0, 0.6499], ["O", "4b", 0.0211, 0.133, 0.5879], ["O", "4b", 0.0479, 0.3679, 0.8837], ["O", "4b", 0.138, 0.1471, 0.2362], ["O", "4b", 0.2039, 0.2492, 0.8313], ["O", "4b", 0.2044, 0.3822, 0.3748], ["O", "4b", 0.3492, 0.3821, 0.1419], ["O", "4b", 0.3672, 0.2525, 0.6812], ["O", "4b", 0.4325, 0.1481, 0.2639]], "relaxed_in": "r²SCAN", "starting_structure": "a calculated one from the Materials Project"}, "ground_state": {"method": "r²SCAN", "program": "dft", "energy_above_hull_meV_per_atom": 7, "magnetic_order": "none"}, "notes_on_the_results": {"notes": ["Every transition is moved up by 1.09 eV, which without the coupling would make the least direct gap 4.96 eV, as in HSE06. The coupling narrows r²SCAN's least direct gap by 0.26 eV, to 3.62 eV, which the shift makes 4.71 eV. It narrows r²SCAN's band gap by 0.26 eV, and the same change turns the 4.94 eV in HSE06 into 4.69 eV.", "The polarisations' onsets lie close together: their spread, from where one reaches 1 per μm to where all do, is 0.06 eV.", "Without the coupling, by the same functional and shift, absorption would reach 1 per μm at 5.00 eV, which is 0.06 eV above its band gap of 4.94 eV; the spread between polarisations would be 0.14 eV; the index at 589 nm would be 1.88; the Abbe number would be 38.2; a film's efficiency would be 0.0%.", "The remaining notes are on the crystal's structure and ground state.", "The ground state's band edges weren't searched for again with spin–orbit coupling, so its gap with that may be too wide.", "Without spin–orbit coupling, a wide gap in r²SCAN of an oxide of Bi is typically within about 10% of the measured edge of absorption."]}, "run_times": {"this_property": ["r²SCAN single point (34 atoms, 24 k-points): 28 s on 4 vCPUs (AMD EPYC).", "HSE06 single point with band energies (34 atoms, 12 k-points, bands at 3 k-points): 38 s on 16 vCPUs (AMD EPYC).", "r²SCAN+SOC single point with band energies (34 atoms, 24 k-points, with a search for the band edges over many further k-points): 57 s on 16 vCPUs (AMD EPYC).", "r²SCAN+SOC single point with independent-particle optics (34 atoms, 45 k-points, 360-point k-mesh for the optics, 514 bands): 16 min on 16 vCPUs (AMD EPYC).", "r²SCAN single point with independent-particle optics, 2 runs (34 atoms, 257 bands): 66 s (40 k-points, 20-point k-mesh for the optics, k·p interpolation between the k-points) and 3.4 min (45 k-points, 360-point k-mesh for the optics) on 16 vCPUs (AMD EPYC).", "Together these used 5.9 vCPU-hours."]}}